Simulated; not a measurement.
{"formula": "MgB4", "space_group": "Pnma", "property": "relaxed structure and ground state", "method": {"name": "rVV10", "program": "VASP 6.6.1", "in_general": "The crystal is relaxed with density functional theory in VASP, a plane-wave PAW code, using rVV10, a nonlocal van der Waals functional, with spin. DFT starts from a learned potential's guess (PET-MAD or PET-OMat) where that lies near the starting structure, and from the starting structure too where the guess goes far. A few collinear magnetic orders are tried wherever a moment survives, and the relaxation keeps the starting symmetry unless such an order lowers it. All this is at 0 K, for perfectly ordered crystals, without zero-point energy, spin–orbit coupling or a Hubbard U. VASP gives the energies, forces and stresses, and our own optimiser moves the atoms and the cell, with the stress corrected for the finite cutoff."}, "structure": {"cell": {"a": 5.537, "b": 4.4, "c": 7.352}, "sites": [["Mg", "4c", 0.0371, 0.25, 0.138], ["B", "4c", 0.0492, 0.25, 0.6488], ["B", "4c", 0.2205, 0.25, 0.8489], ["B", "8d", 0.1324, 0.0582, 0.4374]], "relaxed_in": "rVV10", "starting_structure": "a measured one from the Crystallography Open Database", "before_relaxation": {"space_group": "Pnma", "cell": {"a": 5.464, "b": 4.428, "c": 7.472}, "sites": [["Mg", "4c", 0.051, 0.25, 0.136], ["B", "4c", 0.059, 0.25, 0.646], ["B", "4c", 0.225, 0.25, 0.843], ["B", "8d", 0.13, 0.058, 0.434]]}}, "values": {"volume_Å3_per_atom": 8.96, "density_g_per_cm3": 2.5, "formation_energy_eV_per_atom": -0.131, "band_gap_eV": 0.36, "least_direct_gap_eV": 0.67, "magnetic_order": "none"}, "measured": ["Measured at an unlisted temperature: a = 5.464 Å, b = 4.428 Å and c = 7.472 Å (Comptes Rendus Hebdomadaires des Seances de l'Academie des Sciences, Serie C, Sciences Chimiques 275, 41, 1972; COD 1511477). The relaxed volume is 0.9% smaller. In the measured cell, the relaxed fractional coordinates put every atom within 0.08 Å of its measured place."], "notes_on_the_results": {"notes": ["Relaxed MgB₄: space group Pnma, 20 atoms in the primitive cell, 8.96 Å³ per atom, 2.50 g/cm³", "Neighbours: Mg has 13 B at 2.36 to 3.01 Å and 2 Mg at 3.02 Å [2 more B at 3.18 Å]. B1 has 6 B at 1.75 to 1.83 Å and 2 Mg at 2.74 Å. B2 has 4 B (2 at 1.71, 1 at 1.75 and 1 at 1.82 Å) and 3 Mg (1 at 2.36 and 2 at 2.62 Å). B3 has 5 B at 1.69 to 1.83 Å and 3 Mg (1 at 2.42, 1 at 2.46 and 1 at 2.71 Å).", "Formation energy: −0.131 eV per atom, from hcp Mg (space group P6_3/mmc) and α-rhombohedral B (space group R-3m).", "Magnetism: no moments survive from a start with parallel spins.", "Band gap (rVV10): 0.36 eV, indirect, from Γ to a point near k = (0.24, 0, 0.43). The least direct gap is 0.67 eV, at a point near k = (0, 0, 0.07). Here k is in the reciprocal axes of the conventional cell."]}, "run_times": {"this_calculation": ["VASP, rVV10 single point, 2 runs (20 atoms): 36 s (120 k-points) and 2.0 min (24 k-points, spin-polarised, light settings) on 32 vCPUs (AMD EPYC).", "The learned potential PET-OMat, finite-difference Hessian to precondition DFT's relaxation (20 atoms): 9 s on 4 vCPUs (AMD EPYC).", "VASP, rVV10 relaxation (20 atoms, 48 k-points, 5 steps): 1.8 min on 32 vCPUs (AMD EPYC).", "VASP, rVV10 single point with band energies (20 atoms, 120 k-points, bands at 189 k-points): 2.1 min on 32 vCPUs (AMD EPYC).", "Together these used 3.5 vCPU-hours."]}}